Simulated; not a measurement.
{"formula": "Ta2RuPtSn2", "space_group": "I-42d", "property": "point defect", "of": {"defect": "Ge on Sn's site"}, "method": {"name": "HSE06 supercell at one k-point, with the atoms held where r²SCAN left them after a search in PBEsol, and corrected for its size", "program": "VASP 6.6.1, with our DFT code for the band gap and the permittivities, and pydefect 0.10.1 for the correction"}, "notes": ["Charges from +2 to −2 were calculated, in a supercell of 60 atoms whose images lie 11.6 Å apart. There, at one mean-value k-point, away from Γ, VASP relaxed 15 defect structures with PBEsol, and then, with r²SCAN, the best at each charge that the defect held. A relaxation stops, often at its first step in the second functional, once it is predicted to gain under 4 meV more in the first or 8 meV in the second, and that gain is counted. One that runs out of steps may have up to 50 meV left. The size correction (after Kumagai and Oba) uses a static permittivity of 27 to 28 by axis.", "An electron that might trap itself beside it wasn't sought. Only the nearest neighbours are listed, so longer bonds may be left out.", "The remaining notes are on the crystal's structure and ground state.", "In an intermetallic compound, boride, carbide or silicide of a transition metal, the gap in r²SCAN can be too wide as well as too narrow."], "values": {"host_band_gap_eV": 1.44, "stable_charges": [0], "transition_levels": []}, "structure": {"cell": {"a": 6.205, "c": 12.374}, "sites": [["Ta", "8d", 0.2424, 0.25, 0.125], ["Ru", "4a", 0, 0, 0], ["Pt", "4b", 0, 0, 0.5], ["Sn", "8d", 0.7547, 0.25, 0.125]], "relaxed_in": "r²SCAN", "starting_structure": "a calculated one from the Open Quantum Materials Database"}, "ground_state": {"method": "r²SCAN", "program": "our DFT code", "energy_above_hull_meV_per_atom": 0, "magnetic_order": "none"}, "notes_on_the_results": {"notes": ["VASP then ran HSE06 on one of the defect's structures and on the perfect cell, with the atoms held. Those are the states that were stable in r²SCAN or might become so, and the hybrid hasn't tested any other charge. The valence-band top is the perfect cell's highest level, moved by r²SCAN's step from its k-point to the true top, and the gap of 1.4 eV is HSE06's by our DFT code. These values leave out spin–orbit coupling, which narrows the ground state's gap by 0.05 eV.", "The defect is neutral at every Fermi level, with no level found in the gap. No positive state was found to be stable in the gap. No negative state was found to be stable in the gap.", "Counting from the valence-band top, the study from r²SCAN's energies, in the same gap, has no level in the gap.", "At a charge of 0, it has 2 Ru at 2.59 Å, 2 Pt at 2.65 Å and 6 Ta at 2.96 to 3.18 Å, where Sn had 2 Ru at 2.67 Å, 2 Pt at 2.70 Å and 6 Ta at 3.03 to 3.18 Å."], "on_the_method": {"known_error": "This sort of defect wasn't checked systematically, but donors' levels deeper than 0.1 eV were 0.3 eV from measured ones on average, and anion vacancies' 0.5 eV."}}, "run_times": {"this_property": ["Our DFT code, r²SCAN single point (12 atoms, 36 k-points): 12 s on 4 vCPUs (Intel Xeon).", "Our DFT code, HSE06 single point with band energies (12 atoms, 75 k-points, bands at 4 k-points): 81 s on 16 vCPUs (AMD EPYC).", "Our DFT code, r²SCAN single point with band energies (12 atoms, 75 k-points, bands at 4 k-points): 10 s on 4 vCPUs (Intel Xeon).", "Our DFT code, r²SCAN DFPT Γ-point phonons, permittivity and Born charges with their ground state (12 atoms, 5×5×5 k-mesh, further k-points of its own for the field's response): 80 s on 16 vCPUs (AMD EPYC).", "pydefect, finite-size charge corrections, 12 runs: 1 to 2 s each on 4 vCPUs (AMD EPYC), summing to 22 s.", "Its runs, timed or not, include those on the perfect crystal, and the semilocal search for the defect's structures."]}}